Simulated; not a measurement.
{"formula": "RbMgCl3", "space_group": "P6_3/mmc", "property": "orbital make-up of the electronic states", "method": {"name": "r²SCAN+rVV10, with Löwdin's projections of the states", "program": "our DFT code", "known_error": "In our tests on 61 crystals, our DFT code and VASP agreed within 0.05 eV on a centre and 1 point on a share nine times in ten, but another choice of orbitals often changes a share by 10 to 60% of itself, and typically moves a centre by 0.1 eV, or by 0.3 for an early metal's d and 0.7 for a metal's p."}, "notes": ["Our DFT code projects the states on free atoms' orbitals, made orthogonal by Löwdin's method, and our own script averages over energy, so counts and shares are approximate.", "A shell's centre is the mean energy of the middle 80% of its filled states, over all its element's atoms, and its marks are the means around their 10% and 90% points. Its count includes its share of the bonds, so a formally empty shell has one too.", "Energies are from the valence-band top, and states are counted down to −17 eV. A shell may have gaps between its marks, so its centre is a mean and needn't be a level. Weight in a distant band can pull a mark far out, and the centre too.", "The shares of the highest filled and the lowest empty state are means over any states that are degenerate with them. Those within 0.3 eV can differ, since a flatter band nearby can outweigh that state.", "These states are calculated without spin–orbit coupling, which would split Rb 4p.", "The remaining notes are on the crystal's structure and ground state.", "The gap of a halide in r²SCAN+rVV10 is typically 25 to 35% too narrow, by our tests."], "caution": "Some of these results are doubtful; see the notes after them.", "structure": {"cell": {"a": 7.041, "c": 17.482}, "sites": [["Rb", "2b", 0, 0, 0.25], ["Rb", "4f", "1/3", "2/3", 0.0872], ["Mg", "2a", 0, 0, 0], ["Mg", "4f", "1/3", "2/3", 0.6608], ["Cl", "6h", 0.5063, 0.0126, 0.25], ["Cl", "12k", 0.166, 0.332, 0.5819]], "relaxed_in": "r²SCAN+rVV10", "starting_structure": "a measured one from the Crystallography Open Database"}, "values": {"filled_shells": {"Rb 4p": {"electrons_per_atom": 6.0, "centre_eV": -8.59, "lower_mark_eV": -8.7, "upper_mark_eV": -8.5}, "Cl 3p": {"electrons_per_atom": 5.8, "centre_eV": -1.42, "lower_mark_eV": -3.0, "upper_mark_eV": -0.4}}, "shares_within_0.3_eV_of_the_valence_band_top_percent": {"Cl 3p": 99, "the rest": 1}, "shares_within_0.3_eV_of_the_conduction_band_bottom_percent": {"Cl 3p": 5, "the rest": 95}, "shares_of_the_highest_filled_state_percent": {"Cl 3p": 100}, "shares_of_the_lowest_empty_state_percent": {"Cl 3p": 2, "the rest": 98}}, "ground_state": {"method": "r²SCAN+rVV10", "program": "our DFT code", "energy_above_hull_meV_per_atom": 0, "magnetic_order": "none"}, "notes_on_the_results": {"notes": ["The highest energy at which Rb 4p holds most of the states is −8.47 eV, and the next band begins 4.05 eV above that.", "The rest of the states lies in shells that aren't named, such as most elements' outer s, or in no orbital, as between the atoms. At the conduction-band bottom it is so large that the named shells are a poor description. Most metals' empty p shells aren't projected on, so their neighbours' counts and shares take in part of that weight."]}, "run_times": {"this_property": ["Our DFT code, r²SCAN+rVV10 single point with density of states (30 atoms, 48 k-points, 324-point k-mesh for the density of states): 33 s on 16 vCPUs (AMD EPYC)."]}}